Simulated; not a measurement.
{"formula": "Zr3TiBi2", "space_group": "Immm", "property": "magnetic ground state among collinear orders", "method": {"name": "r²SCAN", "program": "dft", "known_error": "On metals with no moment on V to Ni or in an f shell in our tests, it told rightly whether a magnet has a net moment or is an antiferromagnet in 4 of 7, gave moments to 7 of 18 that have no magnetic order, and made weak magnets' moments several times too large. Its competing phases and elements may have used any of our builds. Put on one zero, their energies agreed within 0.13 meV per atom in nine of ten, but about one magnetic run in fifty ended in another state."}, "notes": ["The moments are spins alone, and a site's is that within a sphere whose radius is about 0.4 of its atom's shortest bond.", "A label such as Zr2 counts that element's sites, in the structure's order.", "The values with spin–orbit coupling rest on a further run, with no atom moved and the spins started along c. All the others leave it out."], "caution": "Some of these results are doubtful; see the notes after them.", "structure": {"cell": {"a": 4.018, "b": 4.333, "c": 15.803}, "sites": [["Zr", "2a", 0, 0, 0], ["Zr", "4j", 0.5, 0, 0.1728], ["Ti", "2c", 0.5, 0.5, 0], ["Bi", "4j", 0.5, 0, 0.3627]], "relaxed_in": "r²SCAN", "starting_structure": "a calculated one from the Alexandria database"}, "values": {"magnetic_order": "antiferromagnetic", "kind_of_order_is_decided_in_this_method": true, "net_moment_μB_per_formula_unit": 0.0, "site_moments_μB": {"Zr2": [0.05, -0.05], "Ti": [0.97, -0.97]}, "with_spin_orbit": {"sizes_of_spin_moments_μB": {"Ti": 0.97}}, "without_it_on_the_same_k_points": {"sizes_of_spin_moments_μB": {"Ti": 0.97}}, "list_of_orders": [{"order": "the ground state's order (spins opposed in all of the Ti–Ti pairs at 4.02 Å and none at 4.33 Å)", "energy_meV_per_magnetic_atom": -98}, {"order": "spins opposed in none of the Ti–Ti pairs at 4.02 Å and all at 4.33 Å", "energy_meV_per_magnetic_atom": -60}, {"order": "no moments", "energy_meV_per_magnetic_atom": 0}]}, "ground_state": {"method": "r²SCAN", "program": "dft", "energy_above_hull_meV_per_atom": 0}, "notes_on_the_results": {"notes": ["By their coarse meshes of k-points, the list's energies can be several meV off.", "Spins are opposed in all of the Ti–Ti pairs at 4.02 Å and in none at 4.33 Å. The spins form alternating (101) layers, 3.9 Å apart. Only some starts reach its moments, and DFT often gives such a metal moments that the real one lacks, so this one's may not be real.", "This is the lowest state found from 13 collinear starts. The list's distances and energies, per Ti, are from rougher runs with fewer k-points, on one structure close to the final one. With the two compared states relaxed and with the full k-points, this state lies 79 meV per Ti below the state without moments.", "In its magnetic order, a distortion strains the crystal by up to 0.2% and shifts atoms by up to 0.02 Å, which is averaged out in the structure that is given."]}}